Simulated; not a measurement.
{"formula": "NiFeCrO4", "space_group": "P2_1", "property": "effective masses", "method": {"name": "r²SCAN+U without spin–orbit coupling or phonons, as the bare bands' conductivity masses, averaged over each edge's carriers at 300 K", "program": "The DFT code and BoltzTraP2 26.3.1"}, "notes": ["A carrier's mass is the harmonic mean over directions.", "The distance to the next band is the least at one k-point, among the states within 0.1 eV of the edge.", "A density-of-states mass is that of one band with both spins which would hold as many carriers.", "The moments are held in their order, which a real crystal may have lost at 300 K. Another order, even of nearly the same energy, can halve or double a heavy mass.", "Values are capped at 50 mₑ. A heavier mass is only rough, and the interpolation's noise can make it far too light.", "These masses can depend strongly on the U, and with the same U two codes differed by a quarter in one of our tests. Real carriers in such a crystal may hop as small polarons, which are left out.", "The remaining notes are on the crystal's structure and ground state.", "In our tests on oxides, the gap in r²SCAN with a U missed measured ones by 0.5 eV on average, and was about as often too wide as too narrow.", "r²SCAN+U can choose the wrong magnetic order, or give one to a crystal that really has none.", "With a U, an order of the d orbitals can distort a crystal far more than it really does."], "caution": "Some of these results are doubtful; see the notes after them.", "structure": {"cell": {"a": 5.888, "b": 8.442, "c": 5.922, "beta": 91.72}, "sites": [["Ni", "2a", 0.2425, 0, 0.2378], ["Ni", "2a", 0.2427, 0.7507, 0.7428], ["Fe", "2a", 0.0003, 0.6258, 0.25], ["Fe", "2a", 0.2589, 0.3699, 0.4874], ["Cr", "2a", 0.2578, 0.3809, 0.9875], ["Cr", "2a", 0.5, 0.1257, 0.7516], ["O", "2a", 0.0249, 0.3636, 0.7328], ["O", "2a", 0.0249, 0.3874, 0.2263], ["O", "2a", 0.2485, 0.1303, 0.5158], ["O", "2a", 0.2481, 0.6171, 0.0153], ["O", "2a", 0.2605, 0.1456, 0.9773], ["O", "2a", 0.2616, 0.6105, 0.4756], ["O", "2a", 0.4874, 0.3627, 0.7461], ["O", "2a", 0.4872, 0.3884, 0.2396]], "relaxed_in": "r²SCAN+U (U = 2.4 eV on Ni, 2.5 eV on Fe and 1 eV on Cr)", "starting_structure": "a calculated one from the Open Quantum Materials Database"}, "values": {"electron_mass_mₑ": 7.4, "electron_masses_by_direction_mₑ": {"along c": 4.3, "along b": 6.2, "along a": "over 50"}, "electron_density_of_states_mass_mₑ": 5.4, "effective_density_of_conduction_states_at_300_K_per_cm3": 3.2e+20, "conduction_bottom_at": "Γ", "distance_to_the_next_conduction_band_of_its_spin_eV": 0.0, "distance_to_the_conduction_bottom_of_the_other_spin_eV": 0.54, "hole_mass_mₑ": 6.0, "hole_masses_by_direction_mₑ": {"at 2° from c": 2.9, "along b": 9.2, "at 2° from the normal to the bc plane": 23}, "hole_density_of_states_mass_mₑ": 4.1, "effective_density_of_valence_states_at_300_K_per_cm3": 2.1e+20, "valence_top_at": "Γ", "distance_to_the_next_valence_band_of_its_spin_eV": 0.0, "distance_to_the_valence_top_of_the_other_spin_eV": 0.11}, "ground_state": {"method": "r²SCAN+U", "program": "dft", "energy_above_hull_meV_per_atom": 96, "magnetic_order": "ferrimagnetic", "kind_of_order_is_decided_in_this_method": false}, "notes_on_the_results": {"notes": ["Electrons, whose edge lies at Γ: 4.26 mₑ along c, 6.20 along b and 120 along a, with a harmonic mean of 7.41. Their density-of-states mass, that of one band with both spins which would hold as many carriers as all their valleys do, is 5.42 mₑ. At the edge's own wavevector, the next band of its spin lies 0.07 eV higher. Among the states within 0.1 eV of the edge, that vertical distance falls to zero. The other spin's edge lies about 0.54 eV higher.", "The remaining notes are on the crystal's structure and ground state.", "The crystal's relaxation began in space group P4_122 with 28 atoms in the primitive cell, and didn't keep that symmetry.", "The crystal lies 96 meV per atom above another structure of this formula, one from our own calculations in space group Imma.", "The magnetic order is undecided, since the lowest states are too close to rank with confidence."], "on_the_method": {"known_error": "We have no test on magnets or on bands as narrow as its electrons' and holes', whose masses depend strongly on the functional and the U, and whose real carriers often hop as small polarons."}}, "run_times": {"this_property": ["r²SCAN+U single point with band energies, 7 runs (28 atoms, 150 k-points, spin-polarised): from 1.8 min (bands at 65 k-points) to 4.5 min (bands at 135 k-points) on 16 vCPUs (Intel Xeon), summing to 25 min.", "BoltzTraP2, band interpolation and Boltzmann transport (28 atoms, 20 bands, 456 irreducible k-points): 9 s on 4 vCPUs (Intel Xeon).", "Together these used 6.6 vCPU-hours."]}}